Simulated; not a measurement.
{"formula": "La4MnOS6", "space_group": "P6_3mc", "property": "shifts of the vibrations at Γ with pressure", "method": {"name": "harmonic modes at Γ, from force constants by displacements in r²SCAN, in cells with 2% less and more volume, with the shape and atoms relaxed, in the same magnetic order", "program": "The DFT code, with our own scripts for the modes and their slopes", "known_error": "We haven't tested a magnet's slopes against measurement, but in 14 insulators without moments, half of 62 measured slopes, all under 10 cm⁻¹ per GPa, were met within 0.4."}, "notes": ["A Grüneisen parameter is −d ln ν/d ln V, and a slope is that times the frequency over the bulk modulus, both at zero pressure and 0 K.", "Under 50 cm⁻¹ neither a Grüneisen parameter nor a slope counts as a value, since a small error in the forces can change them much.", "In our tests, two codes' Grüneisen parameters differed by up to 0.15 for lines above 170 cm⁻¹, and mostly by up to 0.4 for those from 90 to 150, and none under 90 was compared. For a line near 90 cm⁻¹ that pressure softens fast, they were −5.9 and −4.4.", "Polar modes are taken at their transverse frequencies.", "The remaining notes are on the crystal's structure and ground state.", "r²SCAN can choose the wrong magnetic order, or give one to a crystal that really has none."], "caution": "The crystal's structure or ground state is in some doubt; see the notes after the results.", "values": {"highest_mode_slope_cm-1_per_GPa": 7.2, "highest_mode_gruneisen_parameter": 1.39, "least_gruneisen_parameter_of_modes_from_50_cm-1": 0.36, "modes": [{"frequency_cm-1": 31, "symmetry": "E2", "allowed_in": "Raman", "gruneisen_parameter": null, "slope_cm-1_per_GPa": null, "kinetic_energy_and_motion": "La 85%, S 15%"}, {"frequency_cm-1": 57, "symmetry": "A2", "allowed_in": "neither Raman nor infrared", "gruneisen_parameter": 3.5, "slope_cm-1_per_GPa": 2.7, "kinetic_energy_and_motion": "La 93%"}, {"frequency_cm-1": 68, "symmetry": "E1", "allowed_in": "Raman and infrared", "gruneisen_parameter": 1.6, "slope_cm-1_per_GPa": 1.5, "kinetic_energy_and_motion": "La 82%, S 17%"}, {"frequency_cm-1": 72, "symmetry": "E2", "allowed_in": "Raman", "gruneisen_parameter": 3.6, "slope_cm-1_per_GPa": 3.5, "kinetic_energy_and_motion": "La 38%, Mn 37%, S 25%"}, {"frequency_cm-1": 72, "symmetry": "B2", "allowed_in": "neither Raman nor infrared", "gruneisen_parameter": 1.2, "slope_cm-1_per_GPa": 1.2, "kinetic_energy_and_motion": "La 96%"}, {"frequency_cm-1": 75, "symmetry": "B1", "allowed_in": "neither Raman nor infrared", "gruneisen_parameter": 1.4, "slope_cm-1_per_GPa": 1.4, "kinetic_energy_and_motion": "La 90%"}, {"frequency_cm-1": 79, "symmetry": "A1", "allowed_in": "Raman and infrared", "gruneisen_parameter": 2.8, "slope_cm-1_per_GPa": 3.0, "kinetic_energy_and_motion": "Mn 81%; stretches Mn–S"}, {"frequency_cm-1": 85, "symmetry": "E2", "allowed_in": "Raman", "gruneisen_parameter": 2.6, "slope_cm-1_per_GPa": 3.0, "kinetic_energy_and_motion": "La 84%"}, {"frequency_cm-1": 90, "symmetry": "E1", "allowed_in": "Raman and infrared", "gruneisen_parameter": 2.1, "slope_cm-1_per_GPa": 2.6, "kinetic_energy_and_motion": "La 63%, S 20%, Mn 18%"}, {"frequency_cm-1": 94, "symmetry": "E1", "allowed_in": "Raman and infrared", "gruneisen_parameter": 1.0, "slope_cm-1_per_GPa": 1.3, "kinetic_energy_and_motion": "La 74%, Mn 20%"}, {"frequency_cm-1": 104, "symmetry": "E2", "allowed_in": "Raman", "gruneisen_parameter": 1.6, "slope_cm-1_per_GPa": 2.2, "kinetic_energy_and_motion": "La 74%"}, {"frequency_cm-1": 124, "symmetry": "B1", "allowed_in": "neither Raman nor infrared", "gruneisen_parameter": 1.8, "slope_cm-1_per_GPa": 3.1, "kinetic_energy_and_motion": "Mn 73%, La 16%; stretches Mn–S"}, {"frequency_cm-1": 131, "symmetry": "E2", "allowed_in": "Raman", "gruneisen_parameter": 1.6, "slope_cm-1_per_GPa": 2.9, "kinetic_energy_and_motion": "La 61%, S 22%, Mn 16%"}, {"frequency_cm-1": 146, "symmetry": "E1", "allowed_in": "Raman and infrared", "gruneisen_parameter": 2.5, "slope_cm-1_per_GPa": 5.0, "kinetic_energy_and_motion": "S 61%, La 34%"}, {"frequency_cm-1": 147, "symmetry": "E1", "allowed_in": "Raman and infrared", "gruneisen_parameter": 1.1, "slope_cm-1_per_GPa": 2.2, "kinetic_energy_and_motion": "La 55%, S 35%"}, {"frequency_cm-1": 147, "symmetry": "A1", "allowed_in": "Raman and infrared", "gruneisen_parameter": 1.0, "slope_cm-1_per_GPa": 2.0, "kinetic_energy_and_motion": "La 91%"}, {"frequency_cm-1": 162, "symmetry": "B1", "allowed_in": "neither Raman nor infrared", "gruneisen_parameter": 0.9, "slope_cm-1_per_GPa": 1.9, "kinetic_energy_and_motion": "La 96%"}, {"frequency_cm-1": 162, "symmetry": "A1", "allowed_in": "Raman and infrared", "gruneisen_parameter": 1.4, "slope_cm-1_per_GPa": 3.1, "kinetic_energy_and_motion": "S 76%, La 18%; stretches Mn–S"}, {"frequency_cm-1": 169, "symmetry": "B2", "allowed_in": "neither Raman nor infrared", "gruneisen_parameter": 2.1, "slope_cm-1_per_GPa": 4.9, "kinetic_energy_and_motion": "S 100%"}, {"frequency_cm-1": 175, "symmetry": "E2", "allowed_in": "Raman", "gruneisen_parameter": 1.21, "slope_cm-1_per_GPa": 2.9, "kinetic_energy_and_motion": "S 86%"}, {"frequency_cm-1": 179, "symmetry": "A2", "allowed_in": "neither Raman nor infrared", "gruneisen_parameter": 1.99, "slope_cm-1_per_GPa": 4.9, "kinetic_energy_and_motion": "S 99%"}, {"frequency_cm-1": 181, "symmetry": "B1", "allowed_in": "neither Raman nor infrared", "gruneisen_parameter": 1.47, "slope_cm-1_per_GPa": 3.6, "kinetic_energy_and_motion": "La 63%, S 29%"}, {"frequency_cm-1": 184, "symmetry": "E1", "allowed_in": "Raman and infrared", "gruneisen_parameter": 1.82, "slope_cm-1_per_GPa": 4.6, "kinetic_energy_and_motion": "S 81%"}, {"frequency_cm-1": 187, "symmetry": "E2", "allowed_in": "Raman", "gruneisen_parameter": 1.55, "slope_cm-1_per_GPa": 4.0, "kinetic_energy_and_motion": "S 87%"}, {"frequency_cm-1": 187, "symmetry": "A1", "allowed_in": "Raman and infrared", "gruneisen_parameter": 1.58, "slope_cm-1_per_GPa": 4.0, "kinetic_energy_and_motion": "S 81%, La 17%"}, {"frequency_cm-1": 197, "symmetry": "E2", "allowed_in": "Raman", "gruneisen_parameter": 0.8, "slope_cm-1_per_GPa": 2.1, "kinetic_energy_and_motion": "S 79%, Mn 18%"}, {"frequency_cm-1": 199, "symmetry": "E1", "allowed_in": "Raman and infrared", "gruneisen_parameter": 0.75, "slope_cm-1_per_GPa": 2.0, "kinetic_energy_and_motion": "S 78%, Mn 18%"}, {"frequency_cm-1": 200, "symmetry": "A1", "allowed_in": "Raman and infrared", "gruneisen_parameter": 1.4, "slope_cm-1_per_GPa": 3.8, "kinetic_energy_and_motion": "La 85%, S 15%"}, {"frequency_cm-1": 219, "symmetry": "B1", "allowed_in": "neither Raman nor infrared", "gruneisen_parameter": 0.94, "slope_cm-1_per_GPa": 2.8, "kinetic_energy_and_motion": "S 81%, La 15%"}, {"frequency_cm-1": 219, "symmetry": "E2", "allowed_in": "Raman", "gruneisen_parameter": 1.25, "slope_cm-1_per_GPa": 3.7, "kinetic_energy_and_motion": "S 79%, La 17%"}, {"frequency_cm-1": 227, "symmetry": "E2", "allowed_in": "Raman", "gruneisen_parameter": 0.59, "slope_cm-1_per_GPa": 1.8, "kinetic_energy_and_motion": "S 84%; stretches Mn–S"}, {"frequency_cm-1": 231, "symmetry": "A1", "allowed_in": "Raman and infrared", "gruneisen_parameter": 0.68, "slope_cm-1_per_GPa": 2.1, "kinetic_energy_and_motion": "S 93%"}, {"frequency_cm-1": 238, "symmetry": "E1", "allowed_in": "Raman and infrared", "gruneisen_parameter": 1.36, "slope_cm-1_per_GPa": 4.4, "kinetic_energy_and_motion": "S 88%"}, {"frequency_cm-1": 245, "symmetry": "A2", "allowed_in": "neither Raman nor infrared", "gruneisen_parameter": 2.24, "slope_cm-1_per_GPa": 7.5, "kinetic_energy_and_motion": "S 93%"}, {"frequency_cm-1": 245, "symmetry": "B1", "allowed_in": "neither Raman nor infrared", "gruneisen_parameter": 0.86, "slope_cm-1_per_GPa": 2.9, "kinetic_energy_and_motion": "S 89%"}, {"frequency_cm-1": 249, "symmetry": "E1", "allowed_in": "Raman and infrared", "gruneisen_parameter": 0.89, "slope_cm-1_per_GPa": 3.0, "kinetic_energy_and_motion": "S 86%"}, {"frequency_cm-1": 256, "symmetry": "B2", "allowed_in": "neither Raman nor infrared", "gruneisen_parameter": 2.2, "slope_cm-1_per_GPa": 7.7, "kinetic_energy_and_motion": "S 96%"}, {"frequency_cm-1": 268, "symmetry": "E2", "allowed_in": "Raman", "gruneisen_parameter": 2.04, "slope_cm-1_per_GPa": 7.5, "kinetic_energy_and_motion": "S 89%"}, {"frequency_cm-1": 270, "symmetry": "B1", "allowed_in": "neither Raman nor infrared", "gruneisen_parameter": 0.94, "slope_cm-1_per_GPa": 3.5, "kinetic_energy_and_motion": "S 91%"}, {"frequency_cm-1": 275, "symmetry": "A1", "allowed_in": "Raman and infrared", "gruneisen_parameter": 0.36, "slope_cm-1_per_GPa": 1.4, "kinetic_energy_and_motion": "S 90%; stretches Mn–S"}, {"frequency_cm-1": 277, "symmetry": "E1", "allowed_in": "Raman and infrared", "gruneisen_parameter": 1.77, "slope_cm-1_per_GPa": 6.7, "kinetic_energy_and_motion": "S 89%"}, {"frequency_cm-1": 280, "symmetry": "B1", "allowed_in": "neither Raman nor infrared", "gruneisen_parameter": 0.89, "slope_cm-1_per_GPa": 3.4, "kinetic_energy_and_motion": "S 77%"}, {"frequency_cm-1": 357, "symmetry": "A1", "allowed_in": "Raman and infrared", "gruneisen_parameter": 1.16, "slope_cm-1_per_GPa": 5.7, "kinetic_energy_and_motion": "O 94%; stretches La–O"}, {"frequency_cm-1": 363, "symmetry": "B1", "allowed_in": "neither Raman nor infrared", "gruneisen_parameter": 1.03, "slope_cm-1_per_GPa": 5.1, "kinetic_energy_and_motion": "O 82%, S 17%; stretches La–O"}, {"frequency_cm-1": 373, "symmetry": "E1", "allowed_in": "Raman and infrared", "gruneisen_parameter": 1.45, "slope_cm-1_per_GPa": 7.3, "kinetic_energy_and_motion": "O 83%, S 15%; stretches La–O"}, {"frequency_cm-1": 376, "symmetry": "E2", "allowed_in": "Raman", "gruneisen_parameter": 1.39, "slope_cm-1_per_GPa": 7.2, "kinetic_energy_and_motion": "O 85%; stretches La–O"}], "bulk_modulus_GPa": 73, "percent_change_of_axes_for_1_percent_of_volume": {"a": 0.32, "c": 0.36}}, "structure": {"cell": {"a": 9.517, "c": 6.855}, "sites": [["La", "2b", "1/3", "2/3", 0], ["La", "6c", 0.1975, 0.8025, 0.4672], ["Mn", "2a", 0, 0, 0.2804], ["O", "2b", "1/3", "2/3", 0.3459], ["S", "6c", 0.1231, 0.8769, 0.0679], ["S", "6c", 0.4693, 0.5307, 0.7453]], "relaxed_in": "r²SCAN", "starting_structure": "a measured one from the Crystallography Open Database"}, "ground_state": {"method": "r²SCAN", "program": "dft", "energy_above_hull_meV_per_atom": 15, "magnetic_order": "antiferromagnetic"}, "notes_on_the_results": {"notes": ["A separate calculation of its harmonic spectrum, by frozen waves, found no imaginary mode at its own wavevectors.", "The remaining notes are on the crystal's structure and ground state.", "Without a U, the gap in r²SCAN of a compound with moments on an open d shell can be several times too narrow."]}, "run_times": {"this_property": ["r²SCAN relaxation in a fixed cell, 5 runs (24 atoms, 96 k-points, spin-polarised): from 40 s (1 step) to 2.3 min (6 steps) on 16 vCPUs (AMD EPYC), summing to 7.4 min.", "r²SCAN finite-difference Γ-point phonons with their ground state, 3 runs (24 atoms, 36 k-points, spin-polarised): 11 to 13 min each on 16 vCPUs (AMD EPYC), summing to 36 min.", "Together these used 12 vCPU-hours."]}}